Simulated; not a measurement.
{"formula": "MgF2", "space_group": "P4_2/mnm", "property": "a dopant's or impurity's charge states, levels and formation energy", "of": {"defect": "H on F's site"}, "series": ["Guests on F's site in MgF2 (P4_2/mnm)", "H on F's site in different crystals"], "results": {"r²SCAN": {"method": {"name": "r²SCAN supercell at one k-point, searched from several starting structures in PBEsol, corrected for its size, and set against HSE06's band edges, with the energies of the states that are stable or nearly so from a larger supercell of 192 atoms", "program": "VASP 6.6.1 for the supercells and the alignment of the band edges, and our DFT code for the host's permittivities, gap in HSE06 and competing phases, with our own scripts for the search, the relaxations and the size correction", "known_error": "As it's run here, against 16 measured levels of s and p elements on a site (12 in Si or Ge), this method was 0.09 eV off on average, or 7% of the gap (34% at worst), where guessing mid-gap is 31% off. That passed our mark. It gave no value for 2 more. The tests of the method as it's run here weren't blind: the calculation, and our rules for which values count, were refined after results on those cases had been seen, though nothing was fitted to them. Formation energies were checked only for 8 interstitial 3d metals in Si, and were 0.43 eV (16%) from measured ones on average, and mostly too low.", "formation_energies": "They are VASP's, all lowered by 0.07 eV, which is our DFT code's difference from it on single points at a charge of 0, each with its own elements. That is because VASP's PAW files here are lighter."}, "values": {"host_band_gap_in_HSE06_eV": 9.47, "stable_charges": [2, 0], "transition_levels": [{"charges": "+2/0", "above_valence_band_eV": 3.98, "below_conduction_band_eV": 5.49}], "formation_energy_with_fermi_level_at_valence_band_top_eV": {"+2": -7.56, "0": 0.4}, "formation_energy_with_fermi_level_in_mid_gap_eV": 0.4, "growth_for_these_energies": {"favours_the_defect": "most", "chemical_potentials_from_elements_at_0_K_eV": {"H": -0.71, "F": -5.76}, "in_equilibrium_with": ["H₂ gas at 1000 K and 1 bar", "elemental Mg"]}}, "bader_charges": {"method": "Bader's partition of r²SCAN's density in our DFT code, on VASP's structures and spins, in units of e. They are usually much smaller than formal charges.", "by_the_cell's_charge": {"+2": {"guest": 0.73, "atom_that_it_replaces": -0.9, "nearest_neighbours": [{"element": "F", "count": 2, "mean_charge": -0.83, "in_the_perfect_crystal": -0.9}]}, "0": {"guest": -0.8, "atom_that_it_replaces": -0.9, "nearest_neighbours": [{"element": "Mg", "count": 3, "mean_charge": 1.78, "in_the_perfect_crystal": 1.8}]}}}, "second_code": {"method": "Our DFT code repeated the stable states in r²SCAN as single points on VASP's structures and spins, with its own PAW files and its own energies of the elements. It then searched each for a lower electronic state, with the spin free and the atoms held. The structures, the band edges, any change in a larger supercell and any hydrogen-like estimate are taken from the first calculation, so those aren't checked.", "levels_above_valence_band": {"(+2/0)": {"VASP_eV": 3.98, "dft_eV": 4.02, "difference_as_percent_of_the_gap": 0.5}}, "formation_energy_from_the_elements_in_mid_gap": {"VASP_eV": 5.52, "dft_eV": 5.45, "difference_as_percent": -1.3}, "search_by_charge": {"+2": "It found no state more than 0.05 eV lower.", "0": "It found no state more than 0.05 eV lower."}}, "g0w0": {"method": "Our DFT code ran G₀W₀ from r²SCAN, without spin–orbit coupling, on the host's own cell, with a k-mesh of 5×3×3, and on the defect's closed shells, with the supercell's 78 sites and one k-point. A closed shell's quasiparticle gives the level with the atoms held, and our own code corrects that for the cell's size, taking its charge as a point. VASP's energy of the relaxation that follows is added where an electron leaves, and subtracted where one arrives. A level that takes several electrons at once is the mean of its steps. These levels weren't converged in the cell's size or checked against measurements, and a d or f level can depend strongly on the functional from which G₀W₀ starts.", "host's_gap_eV": 12.54, "levels": {"(+2/0)": {"r²SCAN's_level_as_percent_of_HSE06's_gap": 42, "G₀W₀'s_level_above_its_valence_band_eV": 5.88, "as_percent_of_its_gap": 47, "steps": [{"from_charge": 2, "to_charge": 1, "G₀W₀'s_level_with_the_atoms_held_eV": 10.29, "r²SCAN's_relaxation_energy_eV": 2.92, "change_in_a_larger_supercell_eV": -0.02}, {"from_charge": 0, "to_charge": 1, "G₀W₀'s_level_with_the_atoms_held_eV": 2.37, "r²SCAN's_relaxation_energy_eV": 2.06, "change_in_a_larger_supercell_eV": -0.02}]}}}}, "HSE06": {"method": {"name": "HSE06 supercell at one k-point, with the atoms relaxed from where r²SCAN left them after a search in PBEsol, and corrected for its size, with r²SCAN's changes of energy in a larger supercell of 192 atoms", "program": "Our DFT code, after the semilocal runs in VASP 6.6.1, with our own scripts for the search, the relaxations and the size correction", "known_error": "As it's run here, against 18 measured levels of s and p elements on a site (13 in Si or Ge), this method was 0.08 eV off on average, or 9% of the gap (36% at worst), and mostly too high, where guessing mid-gap is 32% off. That passed our mark. The tests of the method as it's run here weren't blind: the calculation, and our rules for which values count, were refined after results on those cases had been seen, though nothing was fitted to them."}, "values": {"host_band_gap_eV": 9.47, "stable_charges": [2, 0], "transition_levels": [{"charges": "+2/0", "above_valence_band_eV": 4.16, "below_conduction_band_eV": 5.31}]}}, "DD-RSH-CAM": {"method": {"name": "DD-RSH-CAM supercell at one k-point, with the atoms relaxed from where r²SCAN left them after a search in PBEsol, and corrected for its size, with r²SCAN's changes of energy in a larger supercell of 192 atoms", "program": "Our DFT code, after the semilocal runs in VASP 6.6.1, with our own scripts for the search, the relaxations and the size correction", "known_error": "As it's run here, against 16 measured levels of s and p elements on a site (13 in Si or Ge), this method was 0.10 eV off on average, or 10% of the gap (42% at worst), and mostly too high, where guessing mid-gap is 31% off. That passed our mark. It gave no value for 2 more. The tests of the method as it's run here weren't blind: the calculation, and our rules for which values count, were refined after results on those cases had been seen, though nothing was fitted to them."}, "values": {"host_band_gap_eV": 14.21, "stable_charges": [2, 0], "transition_levels": [{"charges": "+2/0", "above_valence_band_eV": 7.54, "below_conduction_band_eV": 6.67}]}}}, "agreement": "The functionals r²SCAN, HSE06 and DD-RSH-CAM agree that this defect can turn positive (a donor level), and that it is stable at a charge of +2 and 0. A level counts here however deep it is, and needn't dope the crystal. The one level that can be compared is (+2/0): r²SCAN, HSE06 and DD-RSH-CAM put it 42%, 44% and 53% of the way up their gaps, and differ by 11% of the gap. These results aren't independent: the hybrids start from r²SCAN's structures and spins, or from each other's, and try no other charge, and r²SCAN takes HSE06's band edges.", "formation_energy_from_the_elements_in_mid_gap": {"about": "The guest comes from its element at 0 K, and any atom that it replaces returns to its own, so no compound limits their chemical potentials. The Fermi level is in the middle of HSE06's gap, and each method has its own lowest charge there. The elements have r²SCAN's structures and magnetic orders in each method, but for weak moments and moves worth under 0.05 eV, and any change that r²SCAN found in a larger supercell is added in each. Unless it's noted otherwise, the r²SCAN and rev-vdW-DF2 values are VASP's, shifted by our DFT code's difference from it on single points in r²SCAN. The HSE06 value comes from the same code and supercells as its levels, with no dispersion forces. The rev-vdW-DF2 value comes from single points in VASP on r²SCAN's structures and spins, at each charge within 0.5 eV of the lowest in r²SCAN. HSE06's and rev-vdW-DF2's formation energies haven't been checked against measurements.", "r²SCAN": {"program": "VASP, shifted towards our DFT code", "charge": 0, "energy_eV": 5.45}, "HSE06": {"program": "our DFT code", "charge": 0, "energy_eV": 5.29, "by_charge_with_fermi_level_at_valence_band_top_eV": {"+2": -3.03, "0": 5.29}}, "rev-vdW-DF2": {"program": "VASP, shifted towards our DFT code", "charge": 0, "energy_eV": 5.22}, "agreement": {"on_the_sign": "they agree", "spread_eV": 0.23, "spread_as_percent_of_the_mean_size": 4}}, "explaining_quantities": {"about": "These are for the first supercell, and the charges that came out stable, except those whose energy is only an estimate. Each functional relaxes from the last one's structure, and stops once it's predicted to gain under 8 meV more (16 in r²SCAN, after its first step), so distances may be a few hundredths of an Å off its own minimum, or still the last one's. One k-point can split bonds that should be equal, by as much as 6% for a soft centre in a narrow gap, and so a splitting of that size doesn't show a real distortion. A guest's move off its site may be false too. Orbitals are Kohn–Sham ones at the supercell's one k-point, which misses the band edges, and count from that functional's own valence-band top with no correction for the cell's charge, so they aren't transition levels. The nearest atoms needn't all be bonded.", "host_band_edges_on_r²SCAN's_structure_with_the_mean_potentials_aligned": {"r²SCAN": {"valence_band_top_eV": 0.0, "conduction_band_bottom_eV": 8.05}, "HSE06": {"valence_band_top_eV": -1.13, "conduction_band_bottom_eV": 8.34}}, "host_static_permittivity_in_r²SCAN_principal_values": [4.6, 5.4, 5.4], "r²SCAN": {"moments_and_shares": "within VASP's atomic spheres", "nearest_atoms_of_the_replaced_atom_Å": {"Mg": [1.98, 1.99, 1.99]}, "by_charge": {"+2": {"no_atom_moved_in_this_functional": true, "nearest_atoms_Å": {"F": [1.15, 1.19, 2.33]}, "guest_off_its_site_Å": 2.13, "largest_move_of_a_host_atom_Å": 0.57, "the_cell's_moment_μB": 0, "highest_filled_orbital": {"eV": -0.16, "percent_on_the_guest": 0}, "lowest_empty_orbital": {"eV": 7.27, "percent_on_the_guest": 1}}, "0": {"no_atom_moved_in_this_functional": true, "nearest_atoms_Å": {"Mg": [1.96, 1.97, 1.97]}, "guest_off_its_site_Å": 0.02, "largest_move_of_a_host_atom_Å": 0.03, "the_cell's_moment_μB": 0, "highest_filled_orbital": {"eV": 1.68, "percent_on_the_guest": 57}, "lowest_empty_orbital": {"eV": 8.7, "percent_on_the_guest": 1}}}}, "HSE06": {"moments_and_shares": "Hirshfeld's and Voronoi's, in our DFT code", "nearest_atoms_of_the_replaced_atom_Å": {"Mg": [1.98, 1.99, 1.99]}, "by_charge": {"+2": {"nearest_atoms_Å": {"F": [1.11, 1.17, 2.34]}, "guest_off_its_site_Å": 2.12, "largest_move_of_a_host_atom_Å": 0.6, "the_cell's_moment_μB": 0, "highest_filled_orbital": {"eV": -0.16, "percent_on_the_guest": 0}, "lowest_empty_orbital": {"eV": 8.91, "percent_on_the_guest": 7}}, "0": {"no_atom_moved_in_this_functional": true, "nearest_atoms_Å": {"Mg": [1.96, 1.97, 1.97]}, "guest_off_its_site_Å": 0.02, "largest_move_of_a_host_atom_Å": 0.03, "the_cell's_moment_μB": 0, "highest_filled_orbital": {"eV": 2.18, "percent_on_the_guest": 71}, "lowest_empty_orbital": {"eV": 10.12, "percent_on_the_guest": 1}}}}, "DD-RSH-CAM": {"moments_and_shares": "Hirshfeld's and Voronoi's, in our DFT code", "nearest_atoms_of_the_replaced_atom_Å": {"Mg": [1.99, 1.99, 1.99]}, "by_charge": {"+2": {"nearest_atoms_Å": {"F": [1.07, 1.2, 2.34]}, "guest_off_its_site_Å": 2.08, "largest_move_of_a_host_atom_Å": 0.68, "the_cell's_moment_μB": 0, "highest_filled_orbital": {"eV": -0.17, "percent_on_the_guest": 0}, "lowest_empty_orbital": {"eV": 13.61, "percent_on_the_guest": 8}}, "0": {"nearest_atoms_Å": {"Mg": [1.99, 1.99, 2.02]}, "guest_off_its_site_Å": 0.01, "largest_move_of_a_host_atom_Å": 0.02, "the_cell's_moment_μB": 0, "highest_filled_orbital": {"eV": 3.71, "percent_on_the_guest": 76}, "lowest_empty_orbital": {"eV": 14.88, "percent_on_the_guest": 1}}}}}, "structure": {"host": {"relaxed_in": "r²SCAN", "relaxed_by": "our DFT code", "cell": {"a": 4.619, "c": 3.045}, "sites": [["Mg", "2a", 0, 0, 0], ["F", "4f", 0.303, 0.303, 0]], "starting_structure": "a measured one from the Crystallography Open Database"}, "defect_in_r²SCAN": {"supercell_vectors_Å": [[9.239, 0.0, -3.045], [0.0, 4.619, -9.134], [4.619, 9.239, 0.0]], "the_16_nearest_atoms_from_the_guest_by_charge_Å": {"+2": [["F", 0.67, 0.93, -0.03], ["F", -0.64, -1.0, -0.03], ["F", -1.56, 1.01, -1.41], ["F", 1.44, -0.87, 1.61], ["F", -1.51, 0.98, 1.58], ["Mg", -2.54, 0.14, 0.09], ["Mg", 2.56, 0.11, 0.3], ["Mg", -0.17, 2.38, -1.5], ["Mg", 0.03, -2.29, 1.67], ["Mg", -0.21, -2.48, -1.49], ["Mg", -0.16, 2.4, 1.73], ["F", 0.84, -3.07, 0.02], ["F", -0.87, -1.28, -2.86], ["F", 0.8, 1.37, -2.91], ["F", -0.92, 3.21, 0.12], ["F", 3.02, 0.9, -1.39]], "0": [["Mg", 0.89, 0.88, 1.51], ["Mg", -1.38, -1.39, -0.01], ["Mg", 0.89, 0.88, -1.52], ["F", 1.81, 1.8, -0.01], ["F", -0.5, 2.29, 1.51], ["F", 2.3, -0.51, 1.51], ["F", -0.5, 2.29, -1.53], ["F", -2.31, -0.5, 1.51], ["F", -0.48, -2.31, 1.51], ["F", 2.3, -0.51, -1.53], ["F", -2.31, -0.5, -1.53], ["F", -0.48, -2.31, -1.53], ["F", -0.01, -0.01, 3.04], ["F", -0.01, -0.01, -3.06], ["F", -2.81, 1.81, -0.01], ["F", 1.82, -2.82, -0.01]]}}}, "notes": {"on all the methods": ["Charges from +2 to −2 were calculated, in a supercell of 78 atoms whose images lie 9.7 Å apart. There, at one mean-value k-point, away from Γ, VASP relaxed 40 defect structures with PBEsol, and then, with r²SCAN, the best at each charge that the defect held. A relaxation stops, often at its first step in the second functional, once it is predicted to gain under 4 meV more in the first or 8 meV in the second (16 after its first step), and that gain is counted. One that runs out of steps may have up to 50 meV left. The size correction (after Kumagai and Oba) uses a static permittivity of 4.6 to 5.4 by axis. Of the structures in PBEsol, 16 began from random distortions, at charges of +2 and 0. Where PBEsol left other forms near the best there, the lowest few were relaxed in r²SCAN too. Last, three in PBEsol began from the best structure of a nearby charge. That stage found no clearly lower state that is counted.", "At a charge of +2 it has moved so far that it is really an interstitial beside a vacancy.", "An electron that might trap itself beside it wasn't sought.", "Only the nearest neighbours are listed, so longer bonds may be left out.", "Every value leaves out spin–orbit coupling, which in r²SCAN hardly changes the host's gap.", "The host was relaxed with its symmetry kept. On a coarser k-mesh that both codes took, VASP's gap with the supercell's PAW files differs from our DFT code's in HSE06 by −0.035 eV (−0.4%), and in DD-RSH-CAM by −0.087 eV (−0.6%). The conduction-band bottom is set by our DFT code's gap, so depths below it from VASP's cells would change by as much against VASP's own.", "DD-RSH-CAM's share of exact exchange comes from the electronic permittivity in r²SCAN, and wasn't made self-consistent. Fitted to the screening in the random-phase approximation on r²SCAN's bands, its inverse range is 1.53 Å⁻¹.", "The search can still miss a lower structure. In 91 settled defects of a random sample, twelve further random starting structures at each charge that they held lowered the least energy at some Fermi level by over 0.1 eV in 11, in r²SCAN's first supercell. The median of those falls was 0.4 eV (17% of the gap), and the largest 1.9 eV. Counting unstable charges too, 27 of 424 states fell by over 0.1 eV. This record's values include no such further random structures.", "To scale any error here, 0.1 eV is 1.1% of this crystal's gap in HSE06. The tests and other runs of ours that the methods' notes cite mostly used earlier builds of the programs."], "on r²SCAN": ["Aligned by the mean electrostatic potential, HSE06's valence-band top lies 1.13 eV below r²SCAN's, and its conduction-band bottom 0.29 eV above r²SCAN's, whose gap is 8.05 eV with the supercell's settings. Unless it is said below, a deep level stays put while those edges move, so its depth changes by that edge's shift.", "With r²SCAN, VASP also relaxed the states that are stable or nearly so in a larger supercell, of 192 atoms whose images lie 13.1 Å apart, and corrected them likewise. That changed their energies by +0.04 eV at +2, +0.02 eV at +1 and 0.00 eV at 0. The results include those changes, while the structures are the first cell's. Any other charge takes the change of the nearest one that was repeated. Counting from the valence-band top, the first cell alone gave (+2/0) at 4.00 eV.", "The level (+2/0) takes more than one electron at once (negative U), and there the charge +1 lies 1.15 eV higher.", "At a charge of 0, it has 3 Mg at 1.97 Å, where F had 3 Mg at 1.99 Å. At a charge of +2, it has 2 F at 1.15 to 1.19 Å, where F had 3 Mg at 1.99 Å (of which 3 Mg are now 2.58 to 3.92 Å away), and lies 2.1 Å off the site.", "With the Fermi level at the valence-band top, the formation energy is −2.43 eV at a charge of +1. By these runs that charge is never stable.", "F₂ and H₂ are taken as no richer than at 1000 K and 1 bar, and all else is at 0 K. With the Fermi level less than 3.78 eV above the valence-band top its energy is below zero, so it would form until it had pushed the Fermi level back.", "HSE06 often makes so wide a gap too narrow, by a few tenths of an eV or, in the widest, by over 2 eV, so levels may lie further from one edge or both than is given, and one just inside the true gap may be missed. The edges' error also passes into the formation energies of charged states, and of those with a shallow or localised carrier.", "The chemical potentials rest on energies at 0 K in r²SCAN, by our DFT code, of the elements, the host and any competing phases, each relaxed within its symmetry and searched for lower magnetic states in small cells. Those phases were picked from lists of known and predicted crystals by earlier calculations and learned potentials' estimates, so one may have been missed. Unmeasured cells that seem to be only the host with a little of the guest weren't counted."], "on HSE06": ["Our DFT code then relaxed the perfect cell and three of the defect's structures in HSE06, on the same lattice. The perfect cell's atoms hardly moved. The valence-band top and the gap of 9.47 eV are HSE06's by our DFT code for the crystal's own cell, whose atoms were relaxed likewise, but on a k-mesh and with its symmetry kept. That hardly changed the gap.", "At each structure's end our DFT code searched for a lower electronic state, with the net spin free. The atoms were held in that search, so it can miss a state that is lower only once they have moved. For the states that count it found none more than 0.03 eV lower.", "With r²SCAN, VASP also relaxed the states that are stable or nearly so in a larger supercell, of 192 atoms whose images lie 13.1 Å apart, and corrected them likewise. That changed their energies by +0.04 eV at +2, +0.02 eV at +1 and 0.00 eV at 0. HSE06 wasn't run in that cell, and its energies at those charges are given the same changes. Any other charge takes the change of the nearest one that was repeated.", "As the Fermi level rises through the gap, the defect's charge goes from +2 to 0. (+2/0) lies 4.16 eV above the valence-band top and 5.31 eV below the conduction-band bottom. It takes more than one electron at once (negative U), and there the charge +1 lies 1.32 eV higher. No negative state was found to be stable in the gap.", "Counting from the valence-band top, the study from r²SCAN's energies, in the same gap, has (+2/0) at 3.98 eV.", "At a charge of 0, it has 3 Mg at 1.97 Å, where F had 3 Mg at 1.99 Å. At a charge of +2, it has 2 F at 1.11 to 1.17 Å, where F had 3 Mg at 1.99 Å (of which 3 Mg are now 2.57 to 3.92 Å away), and lies 2.1 Å off the site.", "The defect's own relaxation in HSE06 gained 0.01 eV at +2, 0.01 eV at +1 and 0.00 eV at 0.", "HSE06 often makes so wide a gap too narrow, by a few tenths of an eV or, in the widest, by over 2 eV, so levels may lie further from one edge or both than is given, and one just inside the true gap may be missed."], "on DD-RSH-CAM": ["Our DFT code then relaxed the perfect cell and three of the defect's structures in DD-RSH-CAM, on the same lattice. The perfect cell's atoms moved by up to 0.01 Å, which gained 0.03 eV, and the defect's structures were given the same moves beforehand. The valence-band top and the gap of 14.21 eV are DD-RSH-CAM's by our DFT code for the crystal's own cell, whose atoms were relaxed likewise, but on a k-mesh and with its symmetry kept. That widened the gap by 0.01 eV. DD-RSH-CAM's share of exact exchange falls from 100% at short range to 51% at long range, which is the inverse of the crystal's electronic permittivity, and is half way between at 0.3 Å.", "At each structure's end our DFT code searched for a lower electronic state, with the net spin free. The atoms were held in that search, so it can miss a state that is lower only once they have moved. For the states that count it found none more than 0.03 eV lower.", "With r²SCAN, VASP also relaxed the states that are stable or nearly so in a larger supercell, of 192 atoms whose images lie 13.1 Å apart, and corrected them likewise. That changed their energies by +0.04 eV at +2, +0.02 eV at +1 and 0.00 eV at 0. DD-RSH-CAM wasn't run in that cell, and its energies at those charges are given the same changes. Any other charge takes the change of the nearest one that was repeated.", "As the Fermi level rises through the gap, the defect's charge goes from +2 to 0. (+2/0) lies 7.54 eV above the valence-band top and 6.67 eV below the conduction-band bottom. It takes more than one electron at once (negative U), and there the charge +1 lies 1.34 eV higher. No negative state was found to be stable in the gap.", "Counting from the valence-band top, the study from r²SCAN's energies, in HSE06's gap of 9.5 eV, has (+2/0) at 3.98 eV. That puts (+2/0) 5.49 eV below HSE06's conduction-band bottom.", "At a charge of 0, it has 3 Mg at 1.99 to 2.02 Å, where F had 3 Mg at 1.99 Å. At a charge of +2, it has 2 F at 1.07 to 1.20 Å, where F had 3 Mg at 1.99 Å (of which 3 Mg are now 2.56 to 3.89 Å away), and lies 2.1 Å off the site.", "The defect's own relaxation in DD-RSH-CAM gained 0.12 eV at +2, 0.04 eV at +1 and 0.01 eV at 0.", "In our tests on seven alkali halides, DD-RSH-CAM's gap was within 0.45 eV of the measured one in five, and 0.8 and 1.3 eV too wide in the two fluorides. So this gap may be too wide, and levels may lie nearer one edge or both than is given."]}, "run_times": ["HSE06 single point, with a search for lower states, in our DFT code (78 atoms): 225 s on 8 vCPUs (AMD EPYC).", "HSE06 relaxation, with a search for lower states, in our DFT code, 4 runs (78 atoms): 119 to 1,156 s each on 8 vCPUs (AMD EPYC, Intel Xeon).", "HSE06 band edges of the host in our DFT code (6 atoms): 5 s on 16 vCPUs (AMD EPYC).", "HSE06 relaxation of the host's own cell in our DFT code (6 atoms): 10 s on 8 vCPUs (AMD EPYC).", "HSE06 band edges of the host in our DFT code (6 atoms): 11 s on 8 vCPUs (AMD EPYC).", "DD-RSH-CAM single point, with a search for lower states, in our DFT code (78 atoms): 546 s on 8 vCPUs (AMD EPYC).", "DD-RSH-CAM relaxation, with a search for lower states, in our DFT code, 4 runs (78 atoms): 270 to 1,086 s each on 8 vCPUs (AMD EPYC, Intel Xeon).", "DD-RSH-CAM band edges of the host in our DFT code (6 atoms): 10 s on 16 vCPUs (AMD EPYC).", "DD-RSH-CAM relaxation of the host's own cell in our DFT code (6 atoms): 80 s on 8 vCPUs (Intel Xeon).", "DD-RSH-CAM band edges of the host in our DFT code (6 atoms): 14 s on 8 vCPUs (AMD EPYC).", "HSE06 single point of a reference in our DFT code, 2 runs (2 atoms): 5 s each on 8 vCPUs (AMD EPYC).", "r²SCAN single point, with a search for lower states, in our DFT code, 3 runs (78 atoms): 30 to 43 s each on 8 vCPUs (AMD EPYC).", "r²SCAN single point of a reference in our DFT code, 2 runs (2 atoms): 5 to 7 s each on 8 vCPUs (AMD EPYC, Intel Xeon).", "G₀W₀ of the host in our DFT code (6 atoms): 6 s on 16 vCPUs (AMD EPYC).", "G₀W₀ of a doped supercell in our DFT code, 2 runs (78 atoms): 72 to 74 s each on 16 vCPUs (Intel Xeon)."]}